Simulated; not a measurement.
{"formula": "V2Pd9Pt", "space_group": "P4/mmm", "property": "magnetic moments under pressure", "method": {"name": "r²SCAN, from cells of slightly less and more volume with the shape and atoms relaxed, at 0 K", "program": "dft", "known_error": "In our tests of r²SCAN on three strongly magnetic metals, the net moment's fall with pressure was within 12% of the measured one in two of them, but three times too small in YFe₂, and in 29 crystals whose d ln m/d ln V was 1 or more, another meta-GGA found no magnetic order in half, and typically differed by a factor of two in the rest."}, "notes": ["The values leave out spin–orbit coupling.", "The remaining notes are on the crystal's structure and ground state.", "r²SCAN can give a metal moments that are too large, or that the real one lacks, and can choose the wrong order."], "structure": {"cell": {"a": 3.873, "c": 11.74}, "sites": [["V", "2g", 0, 0, 0.3296], ["Pd", "1c", 0.5, 0.5, 0], ["Pd", "2e", 0, 0.5, 0.5], ["Pd", "2h", 0.5, 0.5, 0.337], ["Pd", "4i", 0, 0.5, 0.1739], ["Pt", "1a", 0, 0, 0]], "relaxed_in": "r²SCAN", "starting_structure": "a calculated one from the Alexandria database"}, "values": {"log_moment_slope_with_log_volume": 1.92, "hydrostatic_bulk_modulus_GPa": 190}, "ground_state": {"method": "r²SCAN", "program": "dft", "energy_above_hull_meV_per_atom": 40, "magnetic_order": "antiferromagnetic"}, "notes_on_the_results": {"notes": ["With 2% less and more volume (steps of 0.02 in ln V), and the shape and atoms relaxed, in the same magnetic order, the pressure changes by +4.00 and −3.59 GPa, which is a bulk modulus of 190 GPa. Each 1% of volume changes a by 0.32% and c by 0.36%.", "The integral of the spin density's size, which is 0.36 μB per atom, changes by −3.98% when squeezed and by +3.69% when stretched, so d ln m/d ln V is 1.92."]}, "run_times": {"this_property": ["r²SCAN relaxation in a fixed cell, 7 runs (24 atoms, 294 k-points, spin-polarised): from 72 s (1 step) to 3.1 min (3 steps) on 16 vCPUs (Intel Xeon), summing to 14 min."]}}